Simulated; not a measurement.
{"formula": "La2MgAu3Ge4", "space_group": "P-4m2", "property": "relaxed structure and formation energy", "method": {"name": "r²SCAN", "program": "our DFT code", "known_error": "On alloys and other crystals with few anions or none in our tests, it missed measured formation enthalpies by 0.05 eV per atom and volumes by 1.5% on average. Its competing phases and elements may have used any of our builds. Put on one zero, their energies agreed within 0.13 meV per atom in nine of ten, but about one magnetic run in fifty ended in another state."}, "notes": ["A learned potential took the relaxation's first steps, and DFT finished it. No distortion of lower symmetry was looked for, except any that an order of spins or orbitals brings, so the crystal may be unstable against one.", "The values with spin–orbit coupling rest on a further run, with no atom moved. All the others leave it out. In our tests on six compounds, our DFT code and VASP differed by 0.01 eV per atom on average in the coupling's effect on the formation energy.", "The hull is built from a list of measured and predicted phases of these elements, in the same method. Most of those were relaxed by a learned potential and then loosely by DFT, which in a few left the potential's cell as it was.", "In our tests the cohesive energies of 22 transition metals missed by 0.4 eV per atom on average, and a compound carries its elements' errors in proportion.", "The states at the Fermi level are averaged over about 0.1 eV.", "A label such as Au1 counts that element's sites, in the structure's order.", "The formation energy is relative to double hcp La, hcp Mg, fcc Au and diamond Ge.", "Our list of phases has no other structure of this formula, so none was compared."], "structure": {"cell": {"a": 4.415, "c": 10.912}, "sites": [["La", "2g", 0, 0.5, 0.2556], ["Mg", "1a", 0, 0, 0], ["Au", "1b", 0.5, 0.5, 0], ["Au", "2g", 0, 0.5, 0.6279], ["Ge", "1c", 0.5, 0.5, 0.5], ["Ge", "1d", 0, 0, 0.5], ["Ge", "2g", 0, 0.5, 0.8594]], "relaxed_in": "r²SCAN", "before_relaxation": {"source": "a calculated one from the Alexandria database", "space_group": "P-4m2", "cell": {"a": 4.378, "c": 11.325}, "sites": [["La", "2g", 0, 0.5, 0.2509], ["Mg", "1a", 0, 0, 0], ["Au", "1b", 0.5, 0.5, 0], ["Au", "2g", 0, 0.5, 0.6358], ["Ge", "1c", 0.5, 0.5, 0.5], ["Ge", "1d", 0, 0, 0.5], ["Ge", "2g", 0, 0.5, 0.8594]]}}, "values": {"formation_energy_eV_per_atom": -0.664, "energy_above_hull_meV_per_atom": 44, "cohesive_energy_eV_per_atom": 4.2, "band_gap_eV": 0.0, "states_at_fermi_level_per_eV_per_atom": 0.37, "unenhanced_sommerfeld_coefficient_mJ_per_K2_per_mol_of_atoms": 0.87, "density_g_per_cm3": 9.24, "volume_Å3_per_atom": 21.27, "magnetic_order": "none", "formation_energy_with_spin_orbit_eV_per_atom": -0.684, "band_gap_with_spin_orbit_eV": 0.0, "states_at_fermi_level_with_spin_orbit_per_eV_per_atom": 0.37, "dimensions_of_bonding": 3, "is_polar": false, "nearest_neighbours_Å": {"Au–Ge": 2.53, "Mg–Ge": 2.69, "La–Ge": 3.36}, "neighbours": {"La": "8 Ge (4 at 3.36 and 4 at 3.46 Å), 6 Au (4 at 3.37 and 2 at 3.56 Å) and 2 Mg at 3.56 Å", "Mg": "4 Ge at 2.69 Å, 4 Au at 3.12 Å and 4 La at 3.56 Å", "Au1": "4 Ge at 2.69 Å, 4 Mg at 3.12 Å and 4 La at 3.56 Å", "Au2": "5 Ge (1 at 2.53 and 4 at 2.61 Å) and 4 La at 3.37 Å", "Ge1 and Ge2": "4 Au at 2.61 Å, 4 Ge at 3.12 Å and 4 La at 3.46 Å [distorted cuboctahedron]", "Ge3": "3 Au (1 at 2.53 and 2 at 2.69 Å), 2 Mg at 2.69 Å and 4 La at 3.36 Å"}, "lowest_mixture_of_other_formulas": [{"formula": "LaAuGe", "space_group": "P6_3mc", "share_of_atoms": 0.6, "formation_energy_eV_per_atom": -0.977, "structure_is_from": "the Materials Project"}, {"formula": "MgAu", "space_group": "Pm-3m", "share_of_atoms": 0.2, "formation_energy_eV_per_atom": -0.61, "structure_is_from": "the Materials Project"}, {"formula": "Ge", "share_of_atoms": 0.2}], "energy_above_that_mixture_meV_per_atom": 44}, "notes_on_the_results": {"notes": ["No lower state came from starting with parallel or opposed spins."]}, "run_times": {"relaxation_and_ground_state": ["The learned potential PET-MAD, first guess at the structure, which DFT may not use (10 atoms): 13 s on 4 vCPUs (AMD EPYC).", "Our DFT code, r²SCAN single point, 9 runs: from 13 s (10 atoms, 144 k-points, light settings) to 47 s (20 atoms, 72 k-points, spin-polarised, light settings) on 4 vCPUs (AMD EPYC), summing to 4.0 min.", "Our DFT code, r²SCAN single point, 2 runs (20 atoms, 72 k-points, spin-polarised, light settings): 25 to 30 s each on 16 vCPUs (AMD EPYC).", "Our DFT code, r²SCAN relaxation (10 atoms, 196 k-points, 5 steps): 14 s on 16 vCPUs (AMD EPYC).", "Our DFT code, r²SCAN single point with band energies (10 atoms, 200 k-points, bands at 121 k-points): 15 s on 16 vCPUs (AMD EPYC).", "Our DFT code, r²SCAN single point with density of states (10 atoms, 147 k-points, 1,176-point k-mesh for the density of states): 13 s on 16 vCPUs (AMD EPYC).", "Our DFT code, r²SCAN+SOC single point with density of states (10 atoms, 147 k-points, 1,176-point k-mesh for the density of states): 39 s on 16 vCPUs (AMD EPYC).", "Together these used 53 vCPU-minutes."]}}